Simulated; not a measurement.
{"formula": "Ca2ZnBiAs", "space_group": "P2_1/m", "property": "Bader charges", "method": {"name": "r²SCAN+rVV10, with Bader's analysis of the density", "program": "our DFT code", "known_error": "In our tests on over 100 crystals, our DFT code's and VASP's mean charges of an element differed by 0.01 e in the median, and by about 0.3 e at most, in perchlorates, where our DFT code's match a calculation with all the electrons."}, "notes": ["A Bader charge is not an oxidation state: in a salt it's usually smaller, and in an alloy it also counts how the atoms share the space.", "Our own script averages the atoms' charges, and gives any maximum of the density on a bond between two like atoms of a non-metal or metalloid to those atoms.", "The values leave out spin–orbit coupling.", "The remaining notes are on the crystal's structure and ground state.", "Without spin–orbit coupling, the gap in r²SCAN+rVV10 of a compound of Pb, Bi or Po can be far wider than the real one, as it is in PbTe and Bi₂Te₃.", "With spin–orbit coupling a gap in r²SCAN+rVV10 is usually too narrow, so it needn't be nearer the real one than the gap without."], "values": {"mean_charges_e": {"Ca": 1.43, "Zn": 0.08, "Bi": -1.28, "As": -1.67}, "mean_basin_volumes_Å3": {"Ca": 15.6, "Zn": 21.6, "Bi": 49.8, "As": 37.1}}, "structure": {"cell": {"a": 7.471, "b": 4.366, "c": 8.913, "beta": 105.8}, "sites": [["Ca", "2e", 0.1857, 0.25, 0.3964], ["Ca", "2e", 0.2244, 0.25, 0.9764], ["Zn", "2e", 0.511, 0.25, 0.7321], ["Bi", "2e", 0.7073, 0.25, 0.302], ["As", "2e", 0.8354, 0.25, 0.8213]], "relaxed_in": "r²SCAN+rVV10", "starting_structure": "a calculated one from the Alexandria database"}, "ground_state": {"method": "r²SCAN+rVV10", "program": "our DFT code", "energy_above_hull_meV_per_atom": 63, "magnetic_order": "none"}, "run_times": {"this_property": ["Our DFT code, r²SCAN+rVV10 single point with Bader charges (10 atoms, 140 k-points): 12 s on 16 vCPUs (AMD EPYC)."]}}